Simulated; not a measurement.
{"formula": "VNi3", "space_group": "I4/mmm", "property": "relaxed structure and ground state", "method": {"name": "r²SCAN", "program": "dft", "in_general": "The crystal is relaxed with density functional theory in a plane-wave PAW code, using r²SCAN, a meta-GGA functional, with spin. DFT starts from a learned potential's guess (PET-MAD or PET-OMat) where that lies near the starting structure, and from the starting structure too where the guess goes far. A few collinear magnetic orders are tried wherever a moment survives, and the relaxation keeps the starting symmetry unless such an order lowers it. All this is at 0 K, for perfectly ordered crystals, without zero-point energy, spin–orbit coupling, a Hubbard U or long-range dispersion forces."}, "structure": {"cell": {"a": 3.49, "c": 7.131}, "sites": [["V", "2a", 0, 0, 0], ["Ni", "2b", 0, 0, 0.5], ["Ni", "4d", 0, 0.5, 0.25]], "relaxed_in": "r²SCAN", "starting_structure": "a measured one from the Crystallography Open Database", "before_relaxation": {"space_group": "I4/mmm", "cell": {"a": 3.54, "c": 7.22}, "sites": [["V", "2a", 0, 0, 0], ["Ni", "2b", 0, 0, 0.5], ["Ni", "4d", 0, 0.5, 0.25]]}}, "values": {"volume_Å3_per_atom": 10.85, "density_g_per_cm3": 8.68, "formation_energy_eV_per_atom": -0.223, "cohesive_energy_eV_per_atom": 4.88, "band_gap_eV": 0.0, "magnetic_order": "none"}, "measured": ["Measured at an unlisted temperature: a = 3.540 Å and c = 7.220 Å (High Temp. Alloys: Theory Des., Conf. Proc., page 115, 1984; COD 1537762). The relaxed volume is 4.0% smaller."], "notes_on_the_results": {"notes": ["Relaxed VNi₃: space group I4/mmm, 4 atoms in the primitive cell, 10.85 Å³ per atom, 8.68 g/cm³", "Neighbours: V has 12 Ni (4 at 2.47 and 8 at 2.49 Å) [cuboctahedron]. Ni1 has 4 V at 2.47 Å and 8 Ni at 2.49 Å [cuboctahedron]. Ni2 has 8 Ni (4 at 2.47 and 4 at 2.49 Å) and 4 V at 2.49 Å [cuboctahedron]. The shortest V–V distance is 3.49 Å.", "Formation energy: −0.223 eV per atom, from bcc V (space group Im-3m) and ferromagnetic fcc Ni (space group Fm-3m).", "Cohesive energy: 4.88 eV per atom, from free atoms. The elements' own are V 4.67, Ni 4.65. The calculated values leave out spin–orbit coupling, which lowers the cohesive energy of this crystal by 0.08 eV per atom, to 4.80. That estimate has only the changes in the elements' own cohesive energies.", "Magnetism: no moments. No lower state came from starting with parallel or opposed spins.", "Band gap (r²SCAN): none, so it is a metal. The density of states at the Fermi level, averaged over about 0.1 eV, is 0.55 per eV per atom."]}, "run_times": {"this_calculation": ["r²SCAN single point, 9 runs: from 4 s (4 atoms, 800 k-points, light settings) to 10 s (8 atoms, 432 k-points, spin-polarised, light settings) on 4 vCPUs (AMD EPYC), summing to 51 s.", "r²SCAN single point (8 atoms, 500 k-points, spin-polarised, light settings): 7 s on 16 vCPUs (AMD EPYC).", "r²SCAN relaxation (4 atoms, 864 k-points, 6 steps): 7 s on 4 vCPUs (AMD EPYC).", "r²SCAN relaxation (4 atoms, 4,800 k-points, 7 steps): 10 s on 16 vCPUs (AMD EPYC).", "r²SCAN single point with band energies (4 atoms, 972 k-points, bands at 399 k-points): 8 s on 4 vCPUs (AMD EPYC).", "Together these used 8.9 vCPU-minutes."]}}